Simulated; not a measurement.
{"formula": "Ba3Ag4Sn2", "space_group": "C2/m", "property": "electric field gradients and quadrupole couplings", "method": {"name": "r²SCAN", "program": "dft", "known_error": "In our tests on 74 crystals, 83 quadrupole couplings of various elements lay typically 10% from the measured ones, and within 25% four times in five, though small ones can be far off."}, "notes": ["The gradients are for atoms at rest. Vzz is the tensor's principal value of largest size. A coupling is the size of eQVzz/h, for the isotope's tabulated quadrupole moment Q (Stone, IAEA, INDC(NDS)-0833, 2021). A site's number counts its element's sites in the structure's order.", "Spin–orbit coupling is left out, which can move the gradients at and beside Sn. In our tests it moved some heavy elements' by next to nothing, and Bi's in Bi₂Se₃ by over half."], "caution": "Some of these results are doubtful; see the notes after them.", "values": {"sites": {"Ba1": {"Vzz_1e21_V_per_m2": 7.45, "asymmetry": 0.44, "Vzz_axis": "at 66° to its shortest bond (to Ag)", "isotope": "137Ba", "quadrupole_coupling_size_MHz": 42.5, "highest_NQR_line_MHz": 21.9}, "Ba2": {"Vzz_1e21_V_per_m2": -5.86, "asymmetry": 0.91, "Vzz_axis": "at 32° to its shortest bond (to Ag)", "isotope": "137Ba", "quadrupole_coupling_size_MHz": 33.4, "highest_NQR_line_MHz": 18.9}, "Ag1": {"Vzz_1e21_V_per_m2": -12.4, "asymmetry": 0.81}, "Ag2": {"Vzz_1e21_V_per_m2": 11.1, "asymmetry": 0.49}, "Sn": {"Vzz_1e21_V_per_m2": -14.0, "asymmetry": 0.54}}}, "structure": {"cell": {"a": 12.588, "b": 4.886, "c": 9.57, "beta": 100.43}, "sites": [["Ba", "2a", 0, 0, 0], ["Ba", "4i", 0.3259, 0, 0.3315], ["Ag", "4i", 0.0532, 0, 0.3847], ["Ag", "4i", 0.2805, 0, 0.9429], ["Sn", "4i", 0.398, 0, 0.7177]], "relaxed_in": "r²SCAN", "starting_structure": "a calculated one from the Alexandria database"}, "ground_state": {"method": "r²SCAN", "program": "dft", "energy_above_hull_meV_per_atom": 55, "magnetic_order": "none"}, "notes_on_the_results": {"notes": ["At Ag1, Ag2 and Sn, a coarser mesh of k-points may change the gradient by up to a quarter, or by 0.04 × 10²¹ V/m² where it is small.", "Where the asymmetry is near 1, Vzz's sign and axis say little."]}, "run_times": {"this_property": ["r²SCAN single point with electric field gradients, 2 runs (9 atoms): 25 s (750 k-points) and 44 s (1,512 k-points) on 16 vCPUs (AMD EPYC)."]}}